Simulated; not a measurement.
{"material": "amorphous In₇₅Sn₁₅Hf₁₀ oxide", "family": "amorphous oxide semiconductors", "design": {"base": "In", "second": "Sn", "second_percent": 15, "third": "Hf", "third_percent": 10, "fourth": null, "fourth_percent": 0}, "nominal_atomic_percent": {"Hf": 3.81, "In": 28.57, "O": 61.9, "Sn": 5.71}, "method": "The learned potential PET-MAD-S 1.6 cooled 6 melts of about 98 atoms (starting temperature 3300 to 3600 K) at 72 to 660 K/ps, with its pressure corrected to DFT's, to 45% of their starting temperature, and then to 300 K in a few ps. r²SCAN+rVV10 then relaxed each glass's atoms and volume at 0 K. Springs kept the hot anions from pairing. So fast a quench leaves more disorder than a real glass has, and the composition may really crystallise or unmix. VASP then calculated the cells in r²SCAN+rVV10 at one k-point, without spin. A cell counts as relaxed if no force is over 0.15 eV/Å. A learned potential proposes how the ions follow a strain or a field, and directions in which it slides are pinned. That can leave one cell's modulus a fifth too high. The moduli are Voigt's averages, an upper bound. Neighbours are counted within 1.32 times the cation's usual distance to its three nearest anions, and their means are over the cations. The mean bond length averages each kind of bond's median. The formation energy is from the elements' crystals and molecules, whose runs had their own cutoff and k-meshes, with no correction. The electrons' responses are plain r²SCAN's. ε∞ is from our DFT code, by perturbation theory on a 3×3×3 mesh, with the cells as VASP had relaxed them. The ions' part of κ is VASP's, with Born charges from a finite field at one k-point. The spectrum is VASP's, of independent electrons on a 3×3×3 mesh, with the empty bands raised by HSE06's shift. Tauc's line is fitted where α is 30,000 to 200,000 per cm, and no gap is given where it ends well below the cells' lowest transitions. The index is at 633 nm, from our DFT code's ε∞, with that spectrum's dispersion.", "check_against_measurements": {"summary": "Against measurements on dense films and bulk glasses of oxides and oxynitrides, this method's mean error, and its root-mean-square error in a change, were: density 1% low and 5% (45 cases); Young's modulus 18% low and 21% (29 cases); index 1% high and 3% (34 cases); dielectric constant κ 3% low and 37% (76 cases); Tauc gap 13% low and 23% (31 cases, and 1 with no value). Over amorphous materials of all sorts, they were 1% high and 2% for 50 bond lengths, and 1% high and 13% for 53 coordination numbers. No formation energy or thermal conductivity was compared. Those cases had ε∞ from VASP's finite field at one k-point, so the index and κ with our DFT code's ε∞ haven't been compared with measurements.", "properties": {"density": {"bar": "met", "least_change_taken_as_resolved": "12%"}, "Young's modulus": {"bar": "missed, with an error in a change of 21% (23% among films), against a bar of 11% and 64% for predicting no change", "least_change_taken_as_resolved": "26%"}, "refractive index": {"bar": "missed, with an error in a change of 4.1% among films, against a bar of 3.5% and 19% for predicting no change", "least_change_taken_as_resolved": "7%"}, "dielectric constant κ": {"bar": "missed, with an error in a change of 37% (45% among films), against a bar of 15% and 90% for predicting no change", "least_change_taken_as_resolved": "57%"}, "mean bond length": {"bar": "missed, with an error in a change of 2.7% among films, against a bar of 2% and 22% for predicting no change", "least_change_taken_as_resolved": "4%"}, "mean coordination number": {"bar": "missed, with an error in a change of 13% (15% among films), against a bar of 10% and 69% for predicting no change", "least_change_taken_as_resolved": "17%"}}}, "density_g_per_cm3": {"mean": 6.994, "standard_error": 0.092, "cells": 6}, "youngs_modulus_gpa": {"mean": 105.307, "standard_error": 6.454, "cells": 6}, "refractive_index": {"mean": 2.156, "standard_error": 0.006, "cells": 4}, "static_dielectric_constant": {"mean": 16.511, "standard_error": 0.682, "cells": 4}, "mean_coordination": {"mean": 5.688, "standard_error": 0.066, "cells": 6}, "mean_bond_length_angstrom": {"mean": 2.133, "standard_error": 0.005, "cells": 6}, "formation_energy_ev_per_atom": {"mean": -1.98, "standard_error": 0.017, "cells": 6}, "reuss_lower_bound_on_youngs_modulus_gpa": 92.498, "neighbours": {"Hf": {"O": {"number": 6.136, "median_distance_angstrom": 2.093}}, "In": {"O": {"number": 5.601, "median_distance_angstrom": 2.153}}, "O": {"Hf": {"number": 0.371, "median_distance_angstrom": 2.093}, "In": {"number": 2.585, "median_distance_angstrom": 2.153}, "Sn": {"number": 0.544, "median_distance_angstrom": 2.065}}, "Sn": {"O": {"number": 5.824, "median_distance_angstrom": 2.065}}}, "notes_on_the_results": {"remarks": ["3 of the 6 melts showed Bragg peaks at first, and ended amorphous only when cooled again, faster.", "HSE06's highest filled and lowest empty levels at Γ, which may be a defect's, lie 2.44, 2.56, 1.91, 2.49 eV apart in the cells. It puts the six levels on each side of the gap 1.08 eV further apart, on average, than r²SCAN does.", "No Tauc gap is given, since the fitted line ends below the cells' lowest transitions.", "The cells' own indices are 2.170, 2.157, 2.154, 2.141, and those cells' mean density is 7.099 g/cm³.", "These cells' mean spectrum absorbs at the index's wavelength (α is about 1,000 cm⁻¹), so that figure is the real part."]}, "run_times": ["melt and quench on the learned potential PET-MAD-S 1.6, 2 runs (97 atoms): 17,108 to 18,679 s each on 4 vCPUs (AMD EPYC).", "r²SCAN response to a field in our DFT code, 4 runs (97 to 100 atoms): 31 to 41 s each on one H100."]}